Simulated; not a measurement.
{"formula": "NbV6Mo", "space_group": "Amm2", "property": "plasma frequency and Fermi velocity", "method": {"name": "r²SCAN", "program": "The DFT code and BoltzTraP2 26.3.1", "known_error": "In our tests on 28 metals, its plasma frequencies missed the measured ones by 13% in the median and were mostly too high, most of all in the magnets Fe and FeSn, at 1.7 and 2.6 times the measured."}, "notes": ["BoltzTraP2 interpolated the bands from 2640 irreducible k-points. The sums over the Fermi surface are at 300 K, without spin–orbit coupling. The plasma frequency is Drude's, unscreened. All electrons are taken to have one mean free path λ, which isn't calculated. Correlations that make electrons heavier are left out.", "These are the figures of the magnetic order that is given, and can change much with that order.", "The remaining notes are on the crystal's structure and ground state.", "r²SCAN can give a metal moments that are too large, or that the real one lacks, and can choose the wrong order."], "values": {"plasma_frequency_eV": 4.09, "rms_fermi_velocity_1e5_m_per_s": 2.65, "resistivity_times_mean_free_path_1e-16_ohm_m2": 8.54, "lowest_plasma_frequency_eV": 2.98, "highest_plasma_frequency_eV": 5.42, "resistivity_times_mean_free_path_along_best_axis_1e-16_ohm_m2": 5.14, "resistivity_times_mean_free_path_along_worst_axis_1e-16_ohm_m2": 14.9}, "structure": {"cell": {"a": 4.354, "b": 8.563, "c": 6.15}, "sites": [["Nb", "2a", 0, 0, 0], ["V", "2a", 0, 0, 0.5006], ["V", "2b", 0.5, 0, 0.2562], ["V", "4d", 0, 0.2449, 0.2504], ["V", "4e", 0.5, 0.2465, 0.4994], ["Mo", "2b", 0.5, 0, 0.7446]], "relaxed_in": "r²SCAN", "starting_structure": "a calculated one from the Alexandria database"}, "ground_state": {"method": "r²SCAN", "program": "dft", "energy_above_hull_meV_per_atom": 60, "magnetic_order": "antiferromagnetic"}, "notes_on_the_results": {"notes": ["The plasma frequency is 5.42 eV along c, 3.46 along a and 2.98 along b, with a root mean square of 4.09. On their own k-mesh, these sums have 1.31 states per eV and atom at the Fermi level.", "The resistivity times λ is 5.14 × 10⁻¹⁶ Ω m² along c, 11.2 along a and 14.9 along b, with a harmonic mean of 8.54."]}, "run_times": {"this_property": ["r²SCAN single point with band energies, 17 runs (16 atoms, 384 k-points, spin-polarised): from 53 s (bands at 69 k-points) to 2.3 min (bands at 377 k-points) on 16 vCPUs, summing to 32 min.", "BoltzTraP2, band interpolation and Boltzmann transport, 5 runs (16 atoms, 36 bands): from 6 s (162 irreducible k-points) to 58 s (2,640 irreducible k-points) on 4 vCPUs (AMD EPYC), summing to 96 s.", "Together these used 8.5 vCPU-hours."]}}